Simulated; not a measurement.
{"title": "Selective deposition: binding and first reactions of SiMe₃(NMe₂) [(dimethylamino)trimethylsilane] on Ge(100)-(2×1), with one H on each dimer atom", "notation": "A star marks what is bound to the surface. Me is methyl and NMe₂ is dimethylamido.", "series": [{"series": "Selective deposition: SiMe₃(NMe₂) [(dimethylamino)trimethylsilane] on each surface", "what_changes": "the surface"}, {"series": "Selective deposition: each inhibitor on Ge(100)-(2×1), with one H on each dimer atom", "what_changes": "the inhibitor"}], "method": {"slab": "The slab was cut from the bulk crystal, with 7 atomic layers and an H-capped back. The lowest 2 layers and their H are held. For this record DFT relaxed all but the 32 held atoms of the slab's 80 (Ge₅₆H₂₄), in a periodic cell of 11.31 by 11.31 Å at 90° (1.28 nm²) that is 32.5 Å high.", "dft": "Plane-wave PAW DFT, with a cutoff of 510 eV (around which the plane waves fade out), a 2×2 mesh of k-points shifted from Γ by 0.5 and 0.5 of a step, Gaussian smearing of 0.01 eV and a dipole correction. Each gas is one molecule in a box, at the same cutoff. Structures were converged on r²SCAN+rVV10's own forces, to 0.03 eV/Å unless a doubt says otherwise, by our optimiser, in which a learned potential only chooses the next point. Each energy is then a single point with a search for lower electronic states, magnetic ones included. The values in HSE06-D3(BJ), optB88-vdW, rev-vdW-DF2 and ωB97M-V are such single points on r²SCAN+rVV10's structures, and not those methods' own minima or saddles.", "search_for_poses": "Poses of the whole molecule were proposed by the learned potential PET-MAD-S 1.6.0 and another learned potential, from 240 starts and by brief heating. DFT relaxed 6 of the lowest. The bound state is the lowest that stayed whole, of those and of the reactions' own starts, and a lower one may exist.", "search_for_reactions": "The sorts of reaction were chosen by rule, from the molecule's groups and the face's sites. Each was searched with the potential PET-MAD (PET-MAD-S 1.6, learned from r²SCAN without spin), with D3(BJ) added, from many docked starts at a few sites of each kind and from the lowest poses, by climbing from half-made bonds and by driving them. A second search with a learned potential proposed further paths. DFT followed the likeliest paths of the likeliest sorts, going by their tops and by how firmly their products are held. A product is its own path's, and a lower one may lie at another site. A saddle has a negative curvature in DFT, and was followed down on both sides. No barrier was searched for between the gas, the bound state and a path's own start. A lower path, or another reaction altogether, may exist.", "warnings": "The optimiser's points go through the program's interface for dynamics, which can warn of a trajectory's energy whenever the search jumps to an unrelated structure. A real change of electronic state at a given structure shows against its single point, and is then listed as a doubt.", "states": "All of these are r²SCAN+rVV10's, unless a key names another method. An atom's number is its place in the cell, and a bonded neighbour is any atom within about 1.3 times the sum of the covalent radii, which at a saddle can be a mere contact. Energies count from the surface before the step, with any arriving gas far away. An imaginary wavenumber is from DFT's curvature along a direction that the optimiser's model gave, so its size is a lower limit. Bader's charges are left out where their basins were doubtful, and on a slab with covalent bonds between like atoms, where their signs can mislead. Löwdin's are on another scale, and are too positive by the electrons that their orbitals miss, as their mean shows. A slab's gap and edges are those of the whole thin slab at its k-points, surface states and underside included, so they aren't the material's own. Those points omit Γ, so they can overstate even the slab's gap, and serve only to compare states. Where a molecule has no bound empty level, its LUMO is a state of its box. The dipole is the whole cell's, and is positive where its positive end is on top. Lists of vibrations hold the other atoms still, and so can give a smaller imaginary one. Positions are those of the molecule and the atoms that hold it, with the vacuum along +z."}, "known_errors": ["This method's transition states missed our check against measurements: r²SCAN+rVV10 put 18 of 19, mostly of small molecules on silicon and metals, lower against the gas than experiments do, and was off by 0.38 eV on average (76% of their mean size, or 3.7 decades in a rate at 250 °C), and rev-vdW-DF2 by 0.30 eV (59%). A second check judged r²SCAN+rVV10's mean errors by pass marks that we fixed beforehand. Its measurements are mostly of small molecules, and its desorptions mostly of weakly bound ones, near 200 K. The 55 free-energy barriers to desorption from metals were 22% off, mostly too high, which passes, but is no better than guessing one value for all (rev-vdW-DF2 was 30% off, mostly too low, and misses). Without Au and Ag r²SCAN+rVV10's error is 32%, which would miss. The 31 on bare oxides and graphite were 18% off, which passes (rev-vdW-DF2 was 29% off, and misses). The 20 prefactors of desorption were 1.5 decades off, mostly too high, which only just passes, but is no better than guessing one value for all. The 16 free-energy barriers to a first reaction on metals were 26% off, mostly too low, which misses (rev-vdW-DF2 was 26% off, mostly too low, and misses). The 14 free-energy barriers to a layer's decomposition on metals were 51% off, mostly too high, which misses, and is no better than guessing one value for all (rev-vdW-DF2 was 50% off, and misses). The worst was four times too high, in a perfect layer that left its fragments no free site, and 3 more layers gave no value. The 10 chances that a precursor reacts at a collision were 4.2 decades off, too high in 8, which misses, and is no better than guessing one value for all (rev-vdW-DF2 was 4.0 decades off, too high in 8, and misses). About half of those references are our estimates from the dose that saturates a face, whereas the calculation is for its best site. The 12 chances that H₂ or CH₄ reacts at a collision with a metal were 1.6 decades off, too high in 12, which passes (rev-vdW-DF2 was 1.0 decades off, too high in 10, and passes). The 43 full layers' densities were 27% off, which misses. On metals the outcome was right for 42 of 43 molecules that react on heating, and 18 of 27 that leave whole, which misses. Another 5 of its slowest cases hadn't ended. No rate was checked for a precursor of Mo, Ru or Hf, on a native oxide, or for any precursor on a layer.", "In r²SCAN+rVV10, 39 bound states moved by 0.02 eV on average (1% of the binding), and by 0.2 eV at most. The tops of 34 fastest reactions moved by 0.11 eV (11% of the barrier): four were lower by 0.1 to 0.5 eV, and three were higher, the worst by 0.8 and 1.2 eV. Once a slower reaction's top fell by 0.5 eV, which made it the fastest. Both searches share their potentials and their rules for sites, so they can miss the same path.", "Outside the rates, energies are electronic ones, extrapolated to no smearing, with no zero-point, thermal or entropy terms and no spin–orbit coupling. They hold for this slab and coverage, and the slab's size wasn't varied for this case.", "The face is one ideal slab, without steps, defects or impurities other than any that its description names, and it carries one such molecule in each cell.", "These are calculated steps on ideal slabs, and no forecast of whether or where a film grows, even where the methods agree. A rule that we built on such steps called 22 of 50 published cases of selective deposition rightly (44%), where always saying “no selectivity” gets 25.", "Our H-terminated Ge(100) is taken to keep all its H, but a dimer's loss of H₂ costs only 1.3 eV on average in r²SCAN+rVV10. So a hot face has some bare dimers, whose reactions are left out, and can outweigh those that are given."], "binding": {"value": {"quantity": "adsorption energy, which is negative where it binds. With its sign turned it's the barrier to desorption, if none lies in the way of adsorption", "eV": {"r²SCAN+rVV10": -0.46, "HSE06-D3(BJ)": -0.59, "optB88-vdW": -0.61, "rev-vdW-DF2": -0.44, "ωB97M-V": -0.52}, "agreement": "The slab's 5 methods with dispersion agree on the sign, and span 0.17 eV, or 37% of r²SCAN+rVV10's value."}, "relaxed_poses_above_the_lowest_in_r²SCAN+rVV10_eV": "0.00, 0.01, 0.01, 0.01, 0.01, 0.03. These are the relaxations' own energies, before any search for a lower magnetic state.", "held_by": "no bond or hydrogen bond, going by distances", "shortest_distances_Å": {"its N to the face's H": 2.22}, "states": {"the surface alone": {"bonded_neighbours_Å": {"H73": "Ge49 1.54"}, "loewdin_charges_e": {"H73": -0.02, "mean of all atoms": 0.03}, "gap_eV": {"r²SCAN+rVV10": 1.39, "HSE06-D3(BJ)": 1.79}, "band_edges_from_the_vacuum_eV": {"r²SCAN+rVV10": {"highest_filled": -4.93, "lowest_empty": -3.54}, "HSE06-D3(BJ)": {"highest_filled": -5.11, "lowest_empty": -3.32}}, "dipole_e_Å": -0.01}, "the free molecule": {"bonded_neighbours_Å": {"Si81": "N95 1.73, C82 1.87, C86 1.87, C90 1.88", "N95": "C94 1.45, C96 1.45, Si81 1.73"}, "loewdin_charges_e": {"Si81": 1.33, "N95": -0.48, "mean of all atoms": 0.03}, "homo_lumo_gap_eV": {"r²SCAN+rVV10": 4.76, "HSE06-D3(BJ)": 5.12}}, "the bound molecule": {"bonded_neighbours_Å": {"H73": "Ge49 1.54", "Si81": "N95 1.73, C86 1.87, C90 1.87, C82 1.87", "N95": "C94 1.45, C96 1.45, Si81 1.73"}, "loewdin_charges_e": {"H73": -0.01, "Si81": 1.31, "N95": -0.46, "mean of all atoms": 0.03}, "gap_eV": {"r²SCAN+rVV10": 1.39, "HSE06-D3(BJ)": 1.79}, "dipole_e_Å": 0.15}}, "vibrations": {"method": "r²SCAN+rVV10, harmonic, with imaginary wavenumbers written as negative", "moving_atoms": "C5H15NSi", "zero_point_energy_less_the_reactants_eV": 0.01, "wavenumbers_per_cm": [3102, 3096, 3094, 3093, 3091, 3089, 3088, 3085, 3012, 3009, 3007, 2972, 2963, 2936, 2927, 1516, 1494, 1475, 1468, 1465, 1457, 1454, 1449, 1443, 1439, 1436, 1432, 1311, 1271, 1264, 1262, 1198, 1159, 1114, 1087, 1009, 859, 848, 844, 764, 747, 684, 675, 670, 664, 578, 368, 334, 302, 245, 231, 219, 204, 198, 192, 180, 175, 153, 113, 74, 62, 60, 44, 39, 22, 20]}, "positions_Å": "Ge49 6.18 5.13 15.26; H73 5.79 5.52 16.70; Si81 5.98 6.98 19.19; C82 5.67 7.59 20.93; H83 5.83 6.79 21.67; H84 6.32 8.42 21.19; H85 4.64 7.93 21.05; C86 7.75 6.38 19.07; H87 8.43 7.23 19.21; H88 7.97 5.94 18.10; H89 7.99 5.65 19.84; C90 5.69 8.41 18.01; H91 5.75 8.10 16.97; H92 6.45 9.18 18.17; H93 4.72 8.89 18.17; C94 5.22 4.28 19.02; N95 4.94 5.67 18.74; C96 3.57 5.88 18.31; H97 4.59 3.88 19.82; H98 6.26 4.15 19.30; H99 5.04 3.67 18.12; H100 3.38 6.94 18.12; H101 2.84 5.53 19.06; H102 3.37 5.33 17.38"}, "reactions": [{"sort": "exchange of its NMe₂ with the face's Ge–H", "equation": "Ge–H* + SiMe₃(NMe₂) → Ge–SiMe₃* + HNMe₂", "reacting_bonds": {"where_the_path's_search_began": "at a GeH bonded to three Ge, with that group's own hydrogen", "bonds_to_form": ["H76–N95", "Si81–Ge52"], "bonds_to_break": ["Ge52–H76"], "bonds_free_to_break_or_stay": ["Si81–N95"]}, "outcome": "Two saddles were found on the path.", "values": [{"quantity": "barrier, from the bound molecule to the highest saddle", "eV": {"r²SCAN+rVV10": 0.83, "HSE06-D3(BJ)": 0.79, "optB88-vdW": 0.76, "rev-vdW-DF2": 0.73, "ωB97M-V": 0.94}, "agreement": "The slab's 5 methods with dispersion span 0.21 eV, or 25% of r²SCAN+rVV10's value."}, {"quantity": "energy of the highest saddle, from the reactants apart", "eV": {"r²SCAN+rVV10": 0.37, "HSE06-D3(BJ)": 0.19, "optB88-vdW": 0.15, "rev-vdW-DF2": 0.29, "ωB97M-V": 0.42}, "agreement": "The slab's 5 methods with dispersion agree on the sign, and span 0.27 eV, or 73% of r²SCAN+rVV10's value."}, {"quantity": "reaction energy with all the products on the surface, from the reactants apart", "eV": {"r²SCAN+rVV10": -0.41, "HSE06-D3(BJ)": -0.69, "optB88-vdW": -0.58, "rev-vdW-DF2": -0.42, "ωB97M-V": -0.44}, "agreement": "The slab's 5 methods with dispersion agree on the sign, and span 0.28 eV, or 68% of r²SCAN+rVV10's value."}, {"quantity": "reaction energy with the by-product in the gas, from the reactants apart", "eV": {"r²SCAN+rVV10": -0.09, "HSE06-D3(BJ)": -0.34, "optB88-vdW": -0.19, "rev-vdW-DF2": -0.13, "ωB97M-V": -0.1}, "agreement": "The slab's 5 methods with dispersion agree on the sign, and span 0.25 eV, about a value near zero."}, {"quantity": "desorption energy of the by-product, which includes the surface's relaxation afterwards, with no barrier searched for", "eV": {"r²SCAN+rVV10": 0.31, "HSE06-D3(BJ)": 0.35, "optB88-vdW": 0.39, "rev-vdW-DF2": 0.29, "ωB97M-V": 0.35}, "agreement": "The slab's 5 methods with dispersion agree on the sign, and span 0.10 eV, or 32% of r²SCAN+rVV10's value."}], "states": [{"state": "the path's start", "is": "a minimum", "energy_eV": -0.45, "lengths_Å": {"H76–N95": 2.23, "Si81–Ge52": 4.39, "Ge52–H76": 1.54, "Si81–N95": 1.73}, "bonded_neighbours_Å": {"Ge52": "H76 1.54, Ge44 2.44, Ge45 2.44, Ge49 2.49", "H76": "Ge52 1.54", "Si81": "N95 1.73, C86 1.87, C90 1.87, C82 1.87", "N95": "C94 1.45, C96 1.45, Si81 1.73"}, "loewdin_charges_e": {"Ge52": 0.07, "H76": -0.01, "Si81": 1.31, "N95": -0.46, "mean of all atoms": 0.03}, "gap_eV": {"r²SCAN+rVV10": 1.39, "HSE06-D3(BJ)": 1.79}, "dipole_e_Å": 0.16}, {"state": "saddle 1", "is": "a saddle", "energy_eV": -0.22, "lengths_Å": {"H76–N95": 1.35, "Si81–Ge52": 4.14, "Ge52–H76": 1.8, "Si81–N95": 1.8}, "angles_deg": {"Ge52–H76–N95": 169, "Si81–N95–H76": 105, "H76–Ge52–Si81": 19, "N95–Si81–Ge52": 45}, "imaginary_wavenumber_per_cm": 732, "bonded_neighbours_Å": {"Ge52": "H76 1.80, Ge44 2.46, Ge45 2.46, Ge49 2.52", "H76": "N95 1.35, Ge52 1.80", "Si81": "N95 1.80, C90 1.86, C86 1.86, C82 1.87", "N95": "H76 1.35, C94 1.47, C96 1.47, Si81 1.80"}, "loewdin_charges_e": {"Ge52": -0.16, "H76": 0.13, "Si81": 1.31, "N95": -0.36, "mean of all atoms": 0.03}, "gap_eV": {"r²SCAN+rVV10": 1.37, "HSE06-D3(BJ)": 1.76}, "dipole_e_Å": 0.92}, {"state": "intermediate 1", "is": "a minimum", "energy_eV": -0.26, "lengths_Å": {"H76–N95": 1.14, "Si81–Ge52": 4.11, "Ge52–H76": 2.03, "Si81–N95": 1.84}}, {"state": "saddle 2", "is": "a saddle", "energy_eV": 0.37, "lengths_Å": {"H76–N95": 1.02, "Si81–Ge52": 2.81, "Ge52–H76": 2.45, "Si81–N95": 2.09}, "angles_deg": {"Ge52–H76–N95": 120, "Si81–N95–H76": 102, "H76–Ge52–Si81": 57, "N95–Si81–Ge52": 77}, "imaginary_wavenumber_per_cm": 65, "bonded_neighbours_Å": {"Ge52": "Ge45 2.47, Ge44 2.49, Ge49 2.55, Si81 2.81", "H76": "N95 1.02", "Si81": "C86 1.87, C90 1.90, C82 1.91, N95 2.09, Ge52 2.81", "N95": "H76 1.02, C96 1.48, C94 1.48, Si81 2.09"}, "loewdin_charges_e": {"Ge52": -0.19, "H76": 0.32, "Si81": 1.11, "N95": -0.28, "mean of all atoms": 0.03}, "gap_eV": {"r²SCAN+rVV10": 1.35, "HSE06-D3(BJ)": 1.74}, "dipole_e_Å": 0.8}, {"state": "the path's end", "is": "a minimum", "energy_eV": -0.41, "lengths_Å": {"H76–N95": 1.01, "Si81–Ge52": 2.4, "Ge52–H76": 4.08, "Si81–N95": 4.08}, "bonded_neighbours_Å": {"Ge52": "Si81 2.40, Ge45 2.46, Ge44 2.46, Ge49 2.51", "H76": "N95 1.01", "Si81": "C82 1.87, C86 1.87, C90 1.87, Ge52 2.40", "N95": "H76 1.01, C94 1.45, C96 1.45"}, "loewdin_charges_e": {"Ge52": -0.06, "H76": 0.28, "Si81": 1.02, "N95": -0.39, "mean of all atoms": 0.03}, "gap_eV": {"r²SCAN+rVV10": 1.37, "HSE06-D3(BJ)": 1.77}, "dipole_e_Å": 0.23}, {"state": "the surface after the step", "is": "a minimum", "lengths_Å": {"Si81–Ge52": 2.4}, "bonded_neighbours_Å": {"Ge52": "Si81 2.40, Ge45 2.46, Ge44 2.46, Ge49 2.51", "Si81": "C86 1.87, C82 1.87, C90 1.87, Ge52 2.40"}, "loewdin_charges_e": {"Ge52": -0.07, "Si81": 1.01, "mean of all atoms": 0.03}, "gap_eV": {"r²SCAN+rVV10": 1.38, "HSE06-D3(BJ)": 1.77}, "band_edges_from_the_vacuum_eV": {"r²SCAN+rVV10": {"highest_filled": -4.59, "lowest_empty": -3.22}, "HSE06-D3(BJ)": {"highest_filled": -4.78, "lowest_empty": -3.01}}, "dipole_e_Å": 0.23}, {"state": "the leaving gas", "is": "a molecule of C₂H₇N", "lengths_Å": {"H76–N95": 1.01}, "bonded_neighbours_Å": {"H76": "N95 1.01", "N95": "H76 1.01, C96 1.45, C94 1.45"}, "loewdin_charges_e": {"H76": 0.31, "N95": -0.41, "mean of all atoms": 0.04}, "homo_lumo_gap_eV": {"r²SCAN+rVV10": 5.15, "HSE06-D3(BJ)": 5.61}}], "vibrations_at_its_top": {"method": "r²SCAN+rVV10, harmonic, with imaginary wavenumbers written as negative", "moving_atoms": "C5H16NSi", "zero_point_energy_less_the_reactants_eV": 0.2, "wavenumbers_per_cm": [3345, 3152, 3140, 3117, 3113, 3107, 3102, 3096, 3090, 3084, 3076, 3030, 3029, 3014, 3013, 2989, 1503, 1497, 1491, 1481, 1466, 1459, 1447, 1437, 1437, 1431, 1427, 1425, 1418, 1277, 1272, 1266, 1248, 1228, 1127, 1062, 1044, 1019, 884, 862, 834, 830, 768, 756, 682, 672, 637, 610, 448, 424, 337, 288, 276, 268, 239, 234, 229, 209, 191, 185, 167, 132, 115, 87, 68, 61, 37, 26, -87]}, "positions_Å": {"saddle 2": "Ge44 7.04 1.56 14.02; Ge45 9.77 4.30 14.03; Ge49 6.23 5.07 15.25; Ge52 8.04 3.29 15.50; H76 6.57 3.08 17.45; Si81 8.84 2.14 17.93; C82 9.27 2.17 19.79; H83 8.48 1.92 20.49; H84 10.07 1.44 19.93; H85 9.69 3.14 20.09; C86 8.45 0.36 17.51; H87 9.32 -0.24 17.82; H88 8.32 0.19 16.44; H89 7.58 -0.04 18.02; C90 10.57 2.60 17.30; H91 10.71 2.33 16.26; H92 11.33 2.09 17.90; H93 10.75 3.68 17.39; C94 6.03 2.14 19.17; N95 6.97 2.96 18.38; C96 7.13 4.30 18.96; H97 5.87 1.19 18.66; H98 5.07 2.66 19.26; H99 6.44 1.96 20.16; H100 7.80 4.88 18.33; H101 7.56 4.20 19.96; H102 6.17 4.81 19.02", "the surface after the step": "Ge44 7.01 1.51 14.03; Ge45 9.79 4.32 14.00; Ge49 6.20 5.11 15.27; Ge52 7.98 3.35 15.35; Si81 8.80 2.85 17.54; C82 8.36 4.27 18.68; H83 7.28 4.35 18.82; H84 8.82 4.13 19.66; H85 8.71 5.22 18.28; C86 8.07 1.24 18.15; H87 8.52 0.98 19.12; H88 8.27 0.43 17.46; H89 6.99 1.32 18.29; C90 10.67 2.70 17.41; H91 10.96 2.04 16.59; H92 11.09 2.29 18.33; H93 11.13 3.67 17.23"}}, {"sort": "a swap of its NMe₂ for the hydrogen of the face's Ge–H", "equation": "Ge–H* + SiMe₃(NMe₂) → Ge–NMe₂* + SiHMe₃", "reacting_bonds": {"where_the_path's_search_began": "at a GeH bonded to three Ge", "bonds_to_form": ["Ge50–N95", "Si81–H74"], "bonds_to_break": ["Ge50–H74"], "bonds_free_to_break_or_stay": ["Si81–N95"]}, "outcome": "One saddle was found on the path.", "values": [{"quantity": "barrier, from the bound molecule to the highest saddle", "eV": {"r²SCAN+rVV10": 1.53, "HSE06-D3(BJ)": 1.57, "optB88-vdW": 1.5, "rev-vdW-DF2": 1.48, "ωB97M-V": 1.68}, "agreement": "The slab's 5 methods with dispersion span 0.20 eV, or 13% of r²SCAN+rVV10's value."}, {"quantity": "energy of the highest saddle, from the reactants apart", "eV": {"r²SCAN+rVV10": 1.07, "HSE06-D3(BJ)": 0.98, "optB88-vdW": 0.89, "rev-vdW-DF2": 1.04, "ωB97M-V": 1.15}, "agreement": "The slab's 5 methods with dispersion agree on the sign, and span 0.26 eV, or 24% of r²SCAN+rVV10's value."}, {"quantity": "reaction energy with all the products on the surface, from the reactants apart", "eV": {"r²SCAN+rVV10": 0.16, "HSE06-D3(BJ)": 0.02, "optB88-vdW": -0.05, "rev-vdW-DF2": 0.11, "ωB97M-V": 0.13}, "agreement": "The slab's 5 methods with dispersion disagree on the sign, and span 0.21 eV, or 131% of r²SCAN+rVV10's value."}, {"quantity": "reaction energy with the by-product in the gas, from the reactants apart", "eV": {"r²SCAN+rVV10": 0.35, "HSE06-D3(BJ)": 0.31, "optB88-vdW": 0.25, "rev-vdW-DF2": 0.31, "ωB97M-V": 0.37}, "agreement": "The slab's 5 methods with dispersion agree on the sign, and span 0.12 eV, or 34% of r²SCAN+rVV10's value."}, {"quantity": "desorption energy of the by-product, which includes the surface's relaxation afterwards, with no barrier searched for", "eV": {"r²SCAN+rVV10": 0.2, "HSE06-D3(BJ)": 0.29, "optB88-vdW": 0.3, "rev-vdW-DF2": 0.2, "ωB97M-V": 0.25}, "agreement": "The slab's 5 methods with dispersion agree on the sign, and span 0.10 eV, or 50% of r²SCAN+rVV10's value."}], "states": [{"state": "the saddle", "is": "a saddle", "energy_eV": 1.07, "lengths_Å": {"Ge50–N95": 2.01, "Si81–H74": 1.69, "Ge50–H74": 1.94, "Si81–N95": 2.03}, "angles_deg": {"H74–Ge50–N95": 69, "Si81–N95–Ge50": 99, "Ge50–H74–Si81": 115, "N95–Si81–H74": 73}, "imaginary_wavenumber_per_cm": 109, "bonded_neighbours_Å": {"Ge50": "H74 1.94, N95 2.01, Ge42 2.48, Ge53 2.51, Ge47 2.56", "H74": "Si81 1.69, Ge50 1.94", "Si81": "H74 1.69, C82 1.88, C90 1.91, C86 1.91, N95 2.03", "N95": "C94 1.47, C96 1.48, Ge50 2.01, Si81 2.03"}, "loewdin_charges_e": {"Ge50": 0.34, "H74": -0.2, "Si81": 1.14, "N95": -0.35, "mean of all atoms": 0.03}, "gap_eV": {"r²SCAN+rVV10": 1.39, "HSE06-D3(BJ)": 1.78}, "dipole_e_Å": 0.16}, {"state": "the path's end", "is": "a minimum", "energy_eV": 0.16, "lengths_Å": {"Ge50–N95": 1.86, "Si81–H74": 1.49, "Ge50–H74": 4.53, "Si81–N95": 4.17}, "bonded_neighbours_Å": {"Ge50": "N95 1.86, Ge42 2.45, Ge47 2.48, Ge53 2.50", "H74": "Si81 1.49", "Si81": "H74 1.49, C86 1.87, C82 1.87, C90 1.87", "N95": "C94 1.45, C96 1.45, Ge50 1.86"}, "loewdin_charges_e": {"Ge50": 0.39, "H74": -0.13, "Si81": 1.07, "N95": -0.39, "mean of all atoms": 0.03}, "gap_eV": {"r²SCAN+rVV10": 1.36, "HSE06-D3(BJ)": 1.77}, "dipole_e_Å": 0.17}, {"state": "the surface after the step", "is": "a minimum", "lengths_Å": {"Ge50–N95": 1.86}, "bonded_neighbours_Å": {"Ge50": "N95 1.86, Ge42 2.45, Ge47 2.48, Ge53 2.49", "N95": "C94 1.45, C96 1.45, Ge50 1.86"}, "loewdin_charges_e": {"Ge50": 0.39, "N95": -0.39, "mean of all atoms": 0.03}, "gap_eV": {"r²SCAN+rVV10": 1.37, "HSE06-D3(BJ)": 1.77}, "band_edges_from_the_vacuum_eV": {"r²SCAN+rVV10": {"highest_filled": -4.73, "lowest_empty": -3.36}, "HSE06-D3(BJ)": {"highest_filled": -4.94, "lowest_empty": -3.17}}, "dipole_e_Å": 0.11}]}], "other_sorts_that_were_searched": [{"sort": "scission of its Si–NMe₂ bond", "equation": "SiMe₃(NMe₂) → SiMe₃* + NMe₂*", "outcome": "The potential ranked it behind those above, so DFT didn't follow it."}], "rates": {"about": "Rates are by transition-state theory, from each named method's energies on r²SCAN+rVV10's structures, with a value for each temperature. The spread is the range of the methods' logarithms. rev-vdW-DF2 and optB88-vdW are close kin, so their agreement shows little. Gases are ideal, with their translation, rigid rotation, symmetry number and spin. Calculated vibrations are r²SCAN+rVV10's harmonic ones, of the whole molecule and of the surface's light atoms that it engages. A small imaginary one counts as real, and any under 50 cm⁻¹ is raised to that. Estimated vibrations come from a rule of ours, which turns a gas's rigid motions into soft vibrations and is fitted to calculated ones, so their prefactors are only typical ones. On 919 calculated states, most of them outside that fit, it misses the free energy's thermal part by 12% on average (about 13-fold in a rate at 280 °C), and by far more with bulky ligands, so it's shifted to match a like calculated state where there is one. Every site is taken to cover 0.2 nm², to match the calculated one, to ignore its neighbours and to trap each molecule that strikes it while it's empty. Desorption follows from that by detailed balance. “At once” marks a constant over kT/h, about 10¹³ s⁻¹, where this theory fails and no spread is given. A reaction's rate is how fast an unreacted site is converted for good, if that were its only reaction. A product can fall back until its by-product leaves, or until a further step uses it up, which is assumed to take a second. Only the time that a site spends unreacted is counted, so a rate can exceed that step's. The rate includes the wait for a molecule, so it can't exceed the collisions, and methods that all reach that limit may still differ on the barrier. Tunnelling, other conformers and a weakly bound molecule's free gliding are left out, so the spread isn't the whole error. These are single steps on an ideal face, and not rates of growth.", "celsius": [150, 250, 350, 450], "gas_pressure_Pa": 10, "log10_collisions_with_a_site_per_second": [4.4, 4.3, 4.3, 4.3], "the_whole_molecule": {"vibrations": "calculated", "entropy_of_adsorption_J_per_mol_K_at_250_C_and_1_bar": -167, "desorption": {"log10_rate_constant_per_second": {"r²SCAN+rVV10": [12.5, "at once", "at once", "at once"], "rev-vdW-DF2": [12.8, "at once", "at once", "at once"], "optB88-vdW": [10.8, 12.0, 12.8, "at once"], "HSE06-D3(BJ)": [11.0, 12.2, 12.9, "at once"], "ωB97M-V": [11.8, 12.8, "at once", "at once"], "spread": [2.0, null, null, null]}}, "log10_share_of_sites_taken_if_it_did_not_react": {"r²SCAN+rVV10": [-8.2, -9.1, -9.6, -10.0], "rev-vdW-DF2": [-8.4, -9.3, -9.8, -10.2], "optB88-vdW": [-6.4, -7.7, -8.5, -9.0], "HSE06-D3(BJ)": [-6.6, -7.8, -8.6, -9.1], "ωB97M-V": [-7.4, -8.5, -9.1, -9.6], "spread": [2.0, 1.6, 1.3, 1.2]}}, "reactions": [{"equation": "Ge–H* + SiMe₃(NMe₂) → Ge–SiMe₃* + HNMe₂", "vibrations": "calculated", "over_its_transition_state_from_the_bound_molecule": {"log10_prefactor_per_second_at_250_C": 11.0, "arrhenius_activation_energy_eV_at_250_C": {"r²SCAN+rVV10": 0.99, "rev-vdW-DF2": 0.89, "optB88-vdW": 0.92, "HSE06-D3(BJ)": 0.94, "ωB97M-V": 1.1}, "log10_rate_constant_per_second": {"r²SCAN+rVV10": [-0.8, 1.4, 3.0, 4.1], "rev-vdW-DF2": [0.4, 2.4, 3.8, 4.7], "optB88-vdW": [0.0, 2.1, 3.5, 4.6], "HSE06-D3(BJ)": [-0.3, 1.9, 3.3, 4.4], "ωB97M-V": [-2.1, 0.4, 2.1, 3.3], "spread": [2.5, 2.0, 1.7, 1.4]}}, "log10_reverse_rate_constant_per_second": {"r²SCAN+rVV10": [0.4, 2.2, 3.4, 4.3], "rev-vdW-DF2": [1.1, 2.8, 4.0, 4.8], "optB88-vdW": [0.9, 2.6, 3.8, 4.6], "HSE06-D3(BJ)": [-0.9, 1.2, 2.6, 3.6], "ωB97M-V": [-0.7, 1.3, 2.7, 3.7], "spread": [2.0, 1.6, 1.4, 1.2]}, "desorption_of_its_by_product": {"log10_rate_constant_per_second": {"r²SCAN+rVV10": [12.9, "at once", "at once", "at once"], "rev-vdW-DF2": ["at once", "at once", "at once", "at once"], "optB88-vdW": [11.9, 12.6, 13.0, "at once"], "HSE06-D3(BJ)": [12.4, 13.0, "at once", "at once"], "ωB97M-V": [12.5, 13.0, "at once", "at once"]}}, "log10_chance_that_a_colliding_molecule_reacts_before_it_leaves": {"r²SCAN+rVV10": [-13.4, -11.9, -11.0, -10.2], "rev-vdW-DF2": [-12.4, -11.2, -10.3, -9.7], "optB88-vdW": [-10.8, -9.9, -9.2, -8.7], "HSE06-D3(BJ)": [-11.3, -10.3, -9.6, -9.0], "ωB97M-V": [-14.0, -12.4, -11.4, -10.6], "spread": [3.2, 2.5, 2.2, 1.9]}, "log10_rate_per_site_per_second_if_it_were_the_only_reaction": {"r²SCAN+rVV10": [-9.0, -7.6, -6.7, -6.0], "rev-vdW-DF2": [-8.1, -6.9, -6.0, -5.4], "optB88-vdW": [-6.4, -5.5, -4.9, -4.5], "HSE06-D3(BJ)": [-6.9, -5.9, -5.3, -4.8], "ωB97M-V": [-9.6, -8.1, -7.1, -6.3], "spread": [3.2, 2.6, 2.2, 1.8]}}, {"equation": "Ge–H* + SiMe₃(NMe₂) → Ge–NMe₂* + SiHMe₃", "vibrations": "calculated and estimated", "over_its_transition_state_from_the_bound_molecule": {"log10_prefactor_per_second_at_250_C": 11.0, "log10_rate_constant_per_second": {"r²SCAN+rVV10": [-8.5, -4.7, -2.2, -0.4], "rev-vdW-DF2": [-7.9, -4.3, -1.9, -0.1], "optB88-vdW": [-8.1, -4.5, -2.0, -0.2], "HSE06-D3(BJ)": [-9.0, -5.1, -2.6, -0.7], "ωB97M-V": [-10.2, -6.2, -3.4, -1.4], "spread": [2.3, 1.9, 1.5, 1.3]}}, "log10_rate_per_site_per_second_if_it_were_the_only_reaction": {"r²SCAN+rVV10": [-16.6, -13.8, -11.9, -10.4], "rev-vdW-DF2": [-16.3, -13.6, -11.7, -10.3], "optB88-vdW": [-14.6, -12.2, -10.5, -9.3], "HSE06-D3(BJ)": [-15.6, -13.0, -11.2, -9.9], "ωB97M-V": [-17.7, -14.6, -12.6, -11.1], "spread": [3.1, 2.4, 2.1, 1.8]}}]}, "run_times": ["placing of the adsorbate's starts, by geometry alone: 5 s on 4 vCPUs (AMD EPYC).", "relaxations with a learned potential, and not DFT, 2 runs (102 atoms): 1 to 71 s each on one shared H100.", "anneals by molecular dynamics, and relaxations with a learned potential, and not DFT, 3 runs (88 to 102 atoms): 29 to 45 s each on one shared H100.", "search for poses with the learned potential PET-MAD-S 1.6.0 and D3 (102 atoms): 1,135 s on 16 vCPUs (AMD EPYC).", "r²SCAN+rVV10 relaxation, with the learned potential PET-MAD choosing the steps, 14 runs (80 to 102 atoms): 58 to 410 s each on 16 vCPUs (AMD EPYC, Intel Xeon).", "r²SCAN+rVV10 single point, with a search for lower electronic states, 17 runs (80 to 102 atoms): 133 to 670 s each on 16 vCPUs (AMD EPYC, Intel Xeon).", "r²SCAN+rVV10 relaxation of a molecule in the DFT code, with the learned potential PET-MAD choosing the steps, 3 runs (10 to 22 atoms): 38 to 60 s each on 8 vCPUs (AMD EPYC, Intel Xeon).", "r²SCAN+rVV10 single point of a molecule in the DFT code, with a search for lower electronic states, 3 runs (10 to 22 atoms): 25 to 59 s each on 8 vCPUs (AMD EPYC, Intel Xeon).", "search for the step's paths with the learned potential PET-MAD and D3(BJ), 3 runs (102 atoms): 2,252 to 4,845 s each on 16 vCPUs (AMD EPYC).", "first guesses at the step's saddles with the learned potential PET-MAD and D3(BJ), 3 runs (102 atoms): 257 to 341 s each on 16 vCPUs (AMD EPYC, Intel Xeon).", "searches for saddles and their ends with a learned potential, and not DFT, 8 runs (102 atoms): 12 to 933 s each on one shared H100.", "turning groups about their bonds, with no energies, 2 runs: 2 to 3 s each on 4 vCPUs (AMD EPYC).", "checks of the proposed structures with the learned potential PET-MAD and D3(BJ), 2 runs (102 atoms): 95 to 123 s each on 8 vCPUs (AMD EPYC).", "r²SCAN+rVV10 search for saddles and their ends in the DFT code, with the learned potential PET-MAD choosing the steps, 2 runs (102 atoms): 786 to 1,163 s each on 32 vCPUs (AMD EPYC).", "rev-vdW-DF2 single point of a molecule in the DFT code, with a search for lower electronic states, 3 runs (10 to 22 atoms): 27 to 40 s each on 8 vCPUs (AMD EPYC, Intel Xeon).", "optB88-vdW single point of a molecule in the DFT code, with a search for lower electronic states, 3 runs (10 to 22 atoms): 24 to 41 s each on 8 vCPUs (AMD EPYC, Intel Xeon).", "HSE06-D3(BJ) single point of a molecule in the DFT code, with a search for lower electronic states (22 atoms): 15 s on one H200.", "ωB97M-V single point of a molecule in the DFT code, with a search for lower electronic states (22 atoms): 21 s on one H200.", "HSE06-D3(BJ) single point of a molecule in the DFT code, with a search for lower electronic states, 2 runs (10 to 14 atoms): 36 to 83 s each on 8 vCPUs (Intel Xeon).", "ωB97M-V single point of a molecule in the DFT code, with a search for lower electronic states, 2 runs (10 to 14 atoms): 167 to 198 s each on 8 vCPUs (Intel Xeon).", "rev-vdW-DF2 single point, with a search for lower electronic states, 2 runs (80 to 102 atoms): 91 to 121 s each on 16 vCPUs (AMD EPYC).", "optB88-vdW single point, with a search for lower electronic states, 2 runs (80 to 102 atoms): 102 to 128 s each on 16 vCPUs (AMD EPYC, Intel Xeon).", "HSE06-D3(BJ) single point, with a search for lower electronic states, 2 runs (80 to 102 atoms): 504 to 651 s each on 16 vCPUs (AMD EPYC).", "ωB97M-V single point, with a search for lower electronic states (80 atoms): 4,054 s on 16 vCPUs (Intel Xeon).", "rev-vdW-DF2 single points on 5 structures in the DFT code, with a search for lower electronic states (102 atoms): 545 s on 16 vCPUs (AMD EPYC).", "optB88-vdW single points on 5 structures in the DFT code, with a search for lower electronic states (102 atoms): 1,275 s on 16 vCPUs (Intel Xeon).", "HSE06-D3(BJ) single points on 5 structures in the DFT code, with a search for lower electronic states (102 atoms): 3,807 s on 16 vCPUs (AMD EPYC).", "a run of the DFT code that needed more memory, 3 runs (88 to 102 atoms): 1,448 to 1,727 s each on 16 vCPUs (AMD EPYC, Intel Xeon).", "ωB97M-V single points on 5 structures in the DFT code, with a search for lower electronic states (102 atoms): 7,400 s on 32 vCPUs (AMD EPYC).", "rev-vdW-DF2 single points on 4 structures in the DFT code, with a search for lower electronic states (102 atoms): 388 s on 16 vCPUs (AMD EPYC).", "optB88-vdW single points on 4 structures in the DFT code, with a search for lower electronic states (102 atoms): 358 s on 16 vCPUs (AMD EPYC).", "HSE06-D3(BJ) single points on 4 structures in the DFT code, with a search for lower electronic states (102 atoms): 4,013 s on 16 vCPUs (AMD EPYC).", "ωB97M-V single points on 4 structures in the DFT code, with a search for lower electronic states (102 atoms): 5,241 s on 32 vCPUs (AMD EPYC).", "r²SCAN+rVV10 force constants by finite differences in the DFT code, 8 runs (80 to 102 atoms): 291 to 3,214 s each on 16 vCPUs (AMD EPYC, Intel Xeon).", "r²SCAN+rVV10 force constants by finite differences in the DFT code, 2 runs (10 to 22 atoms): 192 to 1,002 s each on 8 vCPUs (AMD EPYC).", "ωB97M-V single point, with a search for lower electronic states (102 atoms): 2,197 s on 32 vCPUs (Intel Xeon)."]}